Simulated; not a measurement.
{"material": "amorphous Al₀.₉Sc₀.₁O₁.₀₉N₀.₂₇ on Si", "family": "amorphous insulators on silicon, germanium and other cubic channels", "design": {"channel": "Si", "host": "Al", "guest": "Sc", "share": 0.1, "nitrogen": 0.2}, "what": "one periodic stack of amorphous Al₀.₉Sc₀.₁O₁.₀₉N₀.₂₇ and Si(001), with two interfaces", "formula": "Al53Sc6N19O76Si88", "method": "A stack is periodic, with two abrupt interfaces on Si(001), and has no native oxide, interlayer, hydrogen or fixed charge. The insulator has just enough extra anions to take the electrons of the faces' cut bonds. The insulator was melted and quenched between the faces by the learned potential PET-MAD, with every mass set to 25 u, under restraints that keep the channel whole, its back bonds free of anions, the anions apart and the film unpolarised. Then r²SCAN relaxed it for up to about eight steps at one k-point, with the channel's inner planes held, and lined up the two sides by the potentials at their atoms. The insulator's edges are medians over 6 cells of the glass alone, which PET-MAD quenched and r²SCAN relaxed. They are from PBE0 with 1/ε∞ of exact exchange, in one snapshot of PET-MAD's zero-point and 300 K vibrations. The channel's edges are HSE06's at r²SCAN's lattice, with the valence edge raised as spin–orbit coupling raises r²SCAN's. The code is our DFT code, but for the channel's lattice and spin–orbit shift and the glass's ε∞, which are VASP's.", "check_against_measurements": {"summary": "This method failed its check, against internal photoemission from one group on 12 channels and photoemission from seven groups on silicon. Between channels, a change in the insulator's conduction edge over the channel's valence edge was 0.68 eV off (root mean square), where 0.5 was allowed and predicting no change gives 0.70. A change of insulator was 0.69 eV off for electrons, against 0.64, and 0.87 for holes, against 0.92. Without silica, both were about twice as far off as predicting no change. Against internal photoemission, the conduction edges of insulators other than silica lay 0.5 eV too low on silicon, on average, and 0.5 eV too high on germanium. Barriers for holes were 0.7 eV too high on average, and Al₂O₃'s and HfO₂'s on silicon 0.9 to 2.3 eV too high. Nine of the alloy channels weren't compared, SiGe among them. The channel's gap, which the barrier for electrons subtracts, is unchecked, as are the density, the permittivity and the bonds.", "properties": {}}, "caveats": ["The potential feels no long-range field, and it sets where the ions near the interface end up, and so the interface's dipole. Melting eight pairs again in r²SCAN moved their mean barriers by up to 0.7 eV, and the standard errors leave that out.", "A stack has a gap if r²SCAN gives it over 0.3 eV at its one k-point. The others are averaged in, and the mean is unsound if they are the majority.", "By our own rule, a cell is partly crystallised if its cations' strongest Bragg peak is over half a perfect crystal's. Glassy ones have 0.15 to 0.4 of it, and some lie between.", "The hybrid's gaps of these glasses can miss those of real films by about 2 eV either way. Silica's is 9.9 eV against a measured 8.9 (Afanas'ev and Stesmans, 2000)."], "why_null": "On silicon, melts by this potential put the conduction edges of Al₂O₃, AlN and ZrO₂ 0.9 to 1.7 eV below those from internal photoemission, so such melts' barriers are left null where the cations are mostly Al or mostly Zr.", "against_photoemission": "This very pair wasn't compared. In the check's Al₂O₃ on Si, the insulator's conduction edge over the channel's valence edge is 1.37 eV below the median of 4 series of measurements (whose values span 0.6 eV), and the barrier for holes is 1.87 eV above the median of 6 series of measurements (whose values span 1.0 eV). Nitrogen moves the valence edge, and this design may miss by another amount.", "this_stack": {"electron_barrier_ev": null, "hole_barrier_ev": null, "r2scan_gap_at_one_k_point_ev": 1.188}, "mean_of_all_stacks": {"electron_barrier_ev": null, "hole_barrier_ev": null, "percent_with_a_gap": 100.0}, "partly_crystallised": false, "strongest_bragg_peak_of_the_cations": 0.202, "mean_atom_of_the_channel_faces": {"bonds_to_insulator_anions": 2.0, "bonds_to_insulator_cations": 0.25, "bonds_along_the_face": 0.0, "share_with_under_four_bonds": 0.0}, "largest_force_left_ev_angstrom": 0.071, "quench_ps": 13.8, "structure_from_learned_potential": {"lattice_angstrom": [[10.88, 0.0, 0.0], [0.0, 10.88, 0.0], [0.0, 0.0, 31.135]], "sites_fractional": [["Si", 0.9789, 0.983, 0.4322], ["Si", 0.2679, 0.2782, 0.4348], ["Si", 0.0389, 0.5385, 0.4468], ["Si", 0.2442, 0.7455, 0.4346], ["Si", 0.5221, 0.0277, 0.4371], ["Si", 0.7322, 0.2291, 0.4291], ["Si", 0.4847, 0.4737, 0.4382], ["Si", 0.7699, 0.7617, 0.4476], ["Si", 0.1252, 0.3908, 0.3955], ["Si", 0.3733, 0.1278, 0.394], ["Si", 0.1263, 0.8763, 0.3914], ["Si", 0.3834, 0.6255, 0.3951], ["Si", 0.6235, 0.3763, 0.3907], ["Si", 0.8753, 0.1225, 0.3885], ["Si", 0.6298, 0.8717, 0.3985], ["Si", 0.8808, 0.6265, 0.4001], ["Si", 0.0049, 0.2569, 0.3505], ["Si", 0.2515, 0.0026, 0.3494], ["Si", 0.997, 0.7476, 0.3506], ["Si", 0.2532, 0.5054, 0.3499], ["Si", 0.4987, 0.2494, 0.3485], ["Si", 0.7462, 0.9945, 0.3491], ["Si", 0.5049, 0.7524, 0.3516], ["Si", 0.7557, 0.505, 0.3518], ["Si", 0.125, 0.125, 0.3058], ["Si", 0.375, 0.375, 0.3058], ["Si", 0.125, 0.625, 0.3058], ["Si", 0.375, 0.875, 0.3058], ["Si", 0.625, 0.125, 0.3058], ["Si", 0.875, 0.375, 0.3058], ["Si", 0.625, 0.625, 0.3058], ["Si", 0.875, 0.875, 0.3058], ["Si", 0.0, 0.0, 0.2621], ["Si", 0.25, 0.25, 0.2621], ["Si", 0.0, 0.5, 0.2621], ["Si", 0.25, 0.75, 0.2621], ["Si", 0.5, 0.0, 0.2621], ["Si", 0.75, 0.25, 0.2621], ["Si", 0.5, 0.5, 0.2621], ["Si", 0.75, 0.75, 0.2621], ["Si", 0.125, 0.375, 0.2184], ["Si", 0.375, 0.125, 0.2184], ["Si", 0.125, 0.875, 0.2184], ["Si", 0.375, 0.625, 0.2184], ["Si", 0.625, 0.375, 0.2184], ["Si", 0.875, 0.125, 0.2184], ["Si", 0.625, 0.875, 0.2184], ["Si", 0.875, 0.625, 0.2184], ["Si", 0.0, 0.25, 0.1747], ["Si", 0.25, 0.0, 0.1747], ["Si", 0.0, 0.75, 0.1747], ["Si", 0.25, 0.5, 0.1747], ["Si", 0.5, 0.25, 0.1747], ["Si", 0.75, 0.0, 0.1747], ["Si", 0.5, 0.75, 0.1747], ["Si", 0.75, 0.5, 0.1747], ["Si", 0.125, 0.125, 0.131], ["Si", 0.375, 0.375, 0.131], ["Si", 0.125, 0.625, 0.131], ["Si", 0.375, 0.875, 0.131], ["Si", 0.625, 0.125, 0.131], ["Si", 0.875, 0.375, 0.131], ["Si", 0.625, 0.625, 0.131], ["Si", 0.875, 0.875, 0.131], ["Si", 0.9969, 0.0023, 0.0861], ["Si", 0.2441, 0.258, 0.0876], ["Si", 0.9964, 0.5038, 0.0847], ["Si", 0.2454, 0.7564, 0.0864], ["Si", 0.4976, 0.0054, 0.0863], ["Si", 0.7485, 0.2518, 0.0847], ["Si", 0.501, 0.5003, 0.0893], ["Si", 0.7532, 0.7476, 0.0865], ["Si", 0.1125, 0.3717, 0.0407], ["Si", 0.3836, 0.1507, 0.045], ["Si", 0.1282, 0.8878, 0.0402], ["Si", 0.3734, 0.624, 0.0479], ["Si", 0.6249, 0.3862, 0.0427], ["Si", 0.8709, 0.1232, 0.0399], ["Si", 0.6214, 0.8705, 0.0453], ["Si", 0.8804, 0.633, 0.0374], ["Si", 0.0152, 0.2198, 0.9929], ["Si", 0.2454, 0.0448, 0.004], ["Si", 0.9839, 0.7887, 0.992], ["Si", 0.2586, 0.4923, 0.0049], ["Si", 0.4765, 0.3008, 0.9949], ["Si", 0.7579, 0.9731, 0.0004], ["Si", 0.5183, 0.7202, 0.0037], ["Si", 0.73, 0.5239, 0.9971], ["Al", 0.231, 0.7572, 0.725], ["N", 0.7015, 0.1582, 0.5549], ["Al", 0.684, 0.7935, 0.5475], ["Sc", 0.043, 0.5525, 0.6496], ["O", 0.6239, 0.6804, 0.7966], ["Al", 0.3621, 0.5815, 0.8543], ["O", 0.4483, 0.2216, 0.8624], ["N", 0.0329, 0.8197, 0.5364], ["Al", 0.3513, 0.0223, 0.754], ["Al", 0.1997, 0.3523, 0.6216], ["O", 0.6022, 0.2745, 0.6588], ["Al", 0.0972, 0.9, 0.9015], ["O", 0.6384, 0.7288, 0.6495], ["Al", 0.1762, 0.6793, 0.9277], ["Al", 0.5976, 0.6883, 0.7027], ["O", 0.9655, 0.5539, 0.5797], ["O", 0.0126, 0.0403, 0.4797], ["O", 0.466, 0.6275, 0.7311], ["Al", 0.383, 0.8899, 0.9324], ["O", 0.8515, 0.4073, 0.7882], ["O", 0.9628, 0.1656, 0.6984], ["O", 0.8365, 0.9212, 0.7918], ["O", 0.2729, 0.7257, 0.553], ["O", 0.0506, 0.3583, 0.6435], ["O", 0.2034, 0.2312, 0.478], ["Al", 0.4736, 0.9015, 0.6164], ["Al", 0.3002, 0.2891, 0.8564], ["O", 0.3354, 0.4357, 0.8289], ["O", 0.7558, 0.9362, 0.5249], ["Al", 0.2236, 0.005, 0.6671], ["O", 0.1763, 0.3336, 0.8905], ["O", 0.9185, 0.287, 0.5496], ["O", 0.6981, 0.5651, 0.7166], ["O", 0.5886, 0.9935, 0.6462], ["Al", 0.6173, 0.0262, 0.531], ["O", 0.2423, 0.8266, 0.9154], ["O", 0.6551, 0.3963, 0.8339], ["N", 0.143, 0.6503, 0.462], ["Al", 0.8575, 0.6035, 0.7132], ["O", 0.3551, 0.8537, 0.7453], ["Al", 0.9188, 0.9344, 0.5134], ["Sc", 0.6748, 0.4945, 0.7829], ["O", 0.3248, 0.9967, 0.8109], ["N", 0.2515, 0.0135, 0.5464], ["O", 0.205, 0.2354, 0.5825], ["O", 0.2084, 0.5953, 0.88], ["O", 0.1542, 0.8733, 0.6954], ["Al", 0.1048, 0.4683, 0.8656], ["Al", 0.8783, 0.3826, 0.9198], ["Al", 0.9126, 0.2839, 0.6602], ["N", 0.1461, 0.1385, 0.9768], ["Al", 0.8452, 0.0614, 0.6798], ["O", 0.1229, 0.895, 0.8459], ["Al", 0.633, 0.1928, 0.7494], ["O", 0.0539, 0.0412, 0.7708], ["Al", 0.6328, 0.1595, 0.6162], ["O", 0.4564, 0.7589, 0.9543], ["Al", 0.0876, 0.1605, 0.7338], ["Al", 0.9986, 0.4335, 0.7663], ["Sc", 0.1201, 0.1618, 0.5249], ["N", 0.5278, 0.8986, 0.5599], ["Al", 0.1283, 0.1876, 0.9202], ["O", 0.8519, 0.7224, 0.7527], ["O", 0.7643, 0.0267, 0.8777], ["O", 0.8814, 0.6527, 0.6608], ["O", 0.2425, 0.1148, 0.8834], ["Al", 0.7951, 0.7826, 0.6451], ["O", 0.2453, 0.6185, 0.6971], ["N", 0.4788, 0.9525, 0.8885], ["O", 0.0986, 0.3153, 0.7485], ["N", 0.8863, 0.8978, 0.6772], ["N", 0.6221, 0.6245, 0.9778], ["Al", 0.4794, 0.7512, 0.7694], ["O", 0.9599, 0.4771, 0.886], ["Sc", 0.5771, 0.3408, 0.8901], ["Al", 0.1673, 0.7414, 0.5116], ["Al", 0.8822, 0.1429, 0.895], ["O", 0.346, 0.0006, 0.6306], ["O", 0.2224, 0.5144, 0.6157], ["O", 0.6025, 0.6421, 0.5665], ["O", 0.9344, 0.1909, 0.841], ["O", 0.3469, 0.9887, 0.9717], ["O", 0.7528, 0.4502, 0.5347], ["N", 0.5046, 0.497, 0.6548], ["Al", 0.8635, 0.147, 0.5774], ["Sc", 0.9801, 0.8679, 0.7559], ["O", 0.8821, 0.8748, 0.4554], ["O", 0.6789, 0.0037, 0.9577], ["O", 0.1078, 0.4684, 0.8076], ["N", 0.8176, 0.1596, 0.6325], ["O", 0.793, 0.284, 0.4715], ["O", 0.7807, 0.456, 0.9544], ["Al", 0.7557, 0.2899, 0.5246], ["Al", 0.1115, 0.9426, 0.5724], ["Al", 0.6602, 0.4103, 0.6864], ["O", 0.4874, 0.5508, 0.8912], ["Al", 0.3318, 0.1244, 0.5856], ["O", 0.5374, 0.2798, 0.9482], ["N", 0.0913, 0.7334, 0.6214], ["O", 0.2301, 0.2293, 0.8094], ["Al", 0.3579, 0.2343, 0.7094], ["O", 0.9776, 0.0443, 0.5578], ["O", 0.6322, 0.1271, 0.4473], ["Al", 0.6465, 0.9469, 0.9077], ["O", 0.4061, 0.7405, 0.6248], ["O", 0.8187, 0.4039, 0.6757], ["Al", 0.2521, 0.6767, 0.6061], ["N", 0.9644, 0.2477, 0.9399], ["O", 0.1033, 0.9906, 0.6281], ["O", 0.3791, 0.3711, 0.4482], ["N", 0.4744, 0.2068, 0.5925], ["N", 0.7222, 0.7082, 0.4957], ["Al", 0.5344, 0.6335, 0.618], ["O", 0.0236, 0.0453, 0.9001], ["O", 0.325, 0.309, 0.6583], ["O", 0.2901, 0.8264, 0.4791], ["N", 0.4824, 0.1162, 0.7334], ["O", 0.6258, 0.3523, 0.7404], ["O", 0.8151, 0.7808, 0.5883], ["Al", 0.2474, 0.8384, 0.8135], ["O", 0.6344, 0.7777, 0.8925], ["Al", 0.7202, 0.8067, 0.7756], ["O", 0.9973, 0.5319, 0.7219], ["O", 0.9886, 0.4796, 0.4909], ["O", 0.4887, 0.0011, 0.4888], ["O", 0.72, 0.0853, 0.7166], ["Al", 0.5888, 0.9917, 0.7043], ["O", 0.7102, 0.1697, 0.8005], ["Al", 0.7413, 0.0207, 0.8208], ["O", 0.1448, 0.7744, 0.7732], ["Al", 0.3866, 0.0679, 0.8609], ["Al", 0.5269, 0.8237, 0.85], ["Al", 0.6517, 0.5687, 0.5173], ["O", 0.3611, 0.3969, 0.9847], ["O", 0.6174, 0.9139, 0.8147], ["O", 0.8712, 0.8845, 0.9827], ["Al", 0.9203, 0.4528, 0.54], ["N", 0.3899, 0.7375, 0.8253], ["N", 0.603, 0.8366, 0.7312], ["Al", 0.2311, 0.375, 0.782], ["Al", 0.7966, 0.2957, 0.8281], ["Al", 0.0382, 0.859, 0.6551], ["O", 0.0369, 0.7737, 0.9389], ["Al", 0.5649, 0.6586, 0.924], ["Al", 0.9683, 0.7155, 0.5782], ["N", 0.242, 0.1079, 0.7141], ["O", 0.7722, 0.2804, 0.8885], ["Sc", 0.0984, 0.0916, 0.8305], ["O", 0.3398, 0.3851, 0.7363], ["Al", 0.3762, 0.9089, 0.5226], ["Al", 0.3759, 0.5198, 0.7003], ["O", 0.5407, 0.5102, 0.4839], ["O", 0.1955, 0.5824, 0.9695], ["Al", 0.4716, 0.3336, 0.6311]]}, "structure_after_r2scan": {"lattice_angstrom": [[10.88, 0.0, 0.0], [0.0, 10.88, 0.0], [0.0, 0.0, 31.135]], "sites_fractional": [["Si", 0.9778, 0.9738, 0.4326], ["Si", 0.2671, 0.2714, 0.4345], ["Si", 0.0351, 0.5306, 0.4455], ["Si", 0.2433, 0.7374, 0.4353], ["Si", 0.5234, 0.0237, 0.4355], ["Si", 0.7329, 0.2239, 0.4284], ["Si", 0.4826, 0.4665, 0.4379], ["Si", 0.768, 0.7533, 0.447], ["Si", 0.1238, 0.3844, 0.3959], ["Si", 0.373, 0.1239, 0.3937], ["Si", 0.1286, 0.8721, 0.3924], ["Si", 0.3837, 0.6214, 0.3956], ["Si", 0.6235, 0.3725, 0.3908], ["Si", 0.8766, 0.1168, 0.3889], ["Si", 0.6296, 0.8663, 0.3986], ["Si", 0.8792, 0.6214, 0.4], ["Si", 0.0035, 0.2537, 0.3503], ["Si", 0.2499, 0.0003, 0.3492], ["Si", 0.9964, 0.746, 0.3507], ["Si", 0.2513, 0.5024, 0.3502], ["Si", 0.4978, 0.2476, 0.3483], ["Si", 0.745, 0.9922, 0.349], ["Si", 0.503, 0.7497, 0.3512], ["Si", 0.7538, 0.5026, 0.3512], ["Si", 0.125, 0.125, 0.3058], ["Si", 0.375, 0.375, 0.3058], ["Si", 0.125, 0.625, 0.3058], ["Si", 0.375, 0.875, 0.3058], ["Si", 0.625, 0.125, 0.3058], ["Si", 0.875, 0.375, 0.3058], ["Si", 0.625, 0.625, 0.3058], ["Si", 0.875, 0.875, 0.3058], ["Si", 0.0, 0.0, 0.2621], ["Si", 0.25, 0.25, 0.2621], ["Si", 0.0, 0.5, 0.2621], ["Si", 0.25, 0.75, 0.2621], ["Si", 0.5, 0.0, 0.2621], ["Si", 0.75, 0.25, 0.2621], ["Si", 0.5, 0.5, 0.2621], ["Si", 0.75, 0.75, 0.2621], ["Si", 0.125, 0.375, 0.2184], ["Si", 0.375, 0.125, 0.2184], ["Si", 0.125, 0.875, 0.2184], ["Si", 0.375, 0.625, 0.2184], ["Si", 0.625, 0.375, 0.2184], ["Si", 0.875, 0.125, 0.2184], ["Si", 0.625, 0.875, 0.2184], ["Si", 0.875, 0.625, 0.2184], ["Si", 0.0, 0.25, 0.1747], ["Si", 0.25, 0.0, 0.1747], ["Si", 0.0, 0.75, 0.1747], ["Si", 0.25, 0.5, 0.1747], ["Si", 0.5, 0.25, 0.1747], ["Si", 0.75, 0.0, 0.1747], ["Si", 0.5, 0.75, 0.1747], ["Si", 0.75, 0.5, 0.1747], ["Si", 0.125, 0.125, 0.131], ["Si", 0.375, 0.375, 0.131], ["Si", 0.125, 0.625, 0.131], ["Si", 0.375, 0.875, 0.131], ["Si", 0.625, 0.125, 0.131], ["Si", 0.875, 0.375, 0.131], ["Si", 0.625, 0.625, 0.131], ["Si", 0.875, 0.875, 0.131], ["Si", 0.9974, 0.0002, 0.0859], ["Si", 0.2456, 0.2557, 0.0875], ["Si", 0.9981, 0.5016, 0.085], ["Si", 0.2454, 0.755, 0.0868], ["Si", 0.4983, 0.0039, 0.0868], ["Si", 0.7492, 0.2497, 0.0854], ["Si", 0.5024, 0.4985, 0.0894], ["Si", 0.7536, 0.7459, 0.0866], ["Si", 0.1115, 0.3678, 0.0406], ["Si", 0.3834, 0.1452, 0.0448], ["Si", 0.1278, 0.8837, 0.0399], ["Si", 0.3712, 0.6205, 0.0486], ["Si", 0.6254, 0.3808, 0.043], ["Si", 0.8685, 0.1197, 0.04], ["Si", 0.6186, 0.8666, 0.0455], ["Si", 0.8797, 0.6276, 0.0375], ["Si", 0.0135, 0.2147, 0.9934], ["Si", 0.2441, 0.0396, 0.0042], ["Si", 0.981, 0.7837, 0.9935], ["Si", 0.26, 0.4858, 0.0057], ["Si", 0.4768, 0.2949, 0.9963], ["Si", 0.7566, 0.9676, 0.0013], ["Si", 0.5167, 0.714, 0.0049], ["Si", 0.7297, 0.5178, 0.9977], ["Al", 0.2298, 0.741, 0.7274], ["N", 0.6984, 0.1455, 0.5548], ["Al", 0.682, 0.7793, 0.5472], ["Sc", 0.0227, 0.5252, 0.6465], ["O", 0.6254, 0.6663, 0.7986], ["Al", 0.3616, 0.568, 0.8553], ["O", 0.4452, 0.2091, 0.864], ["N", 0.0341, 0.8053, 0.5375], ["Al", 0.3489, 0.0032, 0.755], ["Al", 0.1958, 0.3301, 0.6237], ["O", 0.5998, 0.2565, 0.659], ["Al", 0.0919, 0.8893, 0.9028], ["O", 0.6328, 0.7089, 0.6499], ["Al", 0.1719, 0.6677, 0.9277], ["Al", 0.5974, 0.6677, 0.7034], ["O", 0.9594, 0.5364, 0.5794], ["O", 0.0122, 0.0289, 0.4807], ["O", 0.4733, 0.6022, 0.7349], ["Al", 0.3781, 0.8789, 0.9329], ["O", 0.8471, 0.3922, 0.7891], ["O", 0.9589, 0.143, 0.698], ["O", 0.8343, 0.9061, 0.7946], ["O", 0.2581, 0.6743, 0.5538], ["O", 0.0449, 0.3319, 0.6433], ["O", 0.2052, 0.2189, 0.4781], ["Al", 0.4692, 0.884, 0.6157], ["Al", 0.2981, 0.2769, 0.857], ["O", 0.3328, 0.4231, 0.8295], ["O", 0.7564, 0.9232, 0.5263], ["Al", 0.2205, 0.9838, 0.6681], ["O", 0.1734, 0.3216, 0.8906], ["O", 0.9154, 0.2727, 0.5493], ["O", 0.7016, 0.5474, 0.7173], ["O", 0.5844, 0.9712, 0.6467], ["Al", 0.6177, 0.0128, 0.5305], ["O", 0.2386, 0.8145, 0.9144], ["O", 0.6468, 0.3796, 0.833], ["N", 0.1387, 0.6429, 0.4604], ["Al", 0.8583, 0.5942, 0.7151], ["O", 0.3568, 0.8366, 0.7449], ["Al", 0.9195, 0.9196, 0.514], ["Sc", 0.6671, 0.4793, 0.7827], ["O", 0.3218, 0.9792, 0.8121], ["N", 0.2524, 0.9985, 0.5467], ["O", 0.2038, 0.218, 0.5831], ["O", 0.2061, 0.5842, 0.8797], ["O", 0.1478, 0.853, 0.6973], ["Al", 0.1031, 0.4567, 0.8657], ["Al", 0.8759, 0.376, 0.9202], ["Al", 0.907, 0.2601, 0.6596], ["N", 0.1434, 0.1335, 0.9778], ["Al", 0.8402, 0.0392, 0.6793], ["O", 0.1148, 0.8823, 0.8467], ["Al", 0.6306, 0.1749, 0.7491], ["O", 0.0511, 0.0267, 0.7723], ["Al", 0.6315, 0.1438, 0.6157], ["O", 0.4536, 0.7505, 0.9553], ["Al", 0.0838, 0.1418, 0.7337], ["Al", 0.9942, 0.4157, 0.7667], ["Sc", 0.1198, 0.1483, 0.524], ["N", 0.525, 0.8864, 0.559], ["Al", 0.1252, 0.1776, 0.921], ["O", 0.8542, 0.7106, 0.7547], ["O", 0.7585, 0.0179, 0.8787], ["O", 0.8732, 0.6343, 0.6615], ["O", 0.2376, 0.1016, 0.8838], ["Al", 0.7889, 0.7632, 0.6442], ["O", 0.2523, 0.6027, 0.7022], ["N", 0.4757, 0.9402, 0.8892], ["O", 0.0936, 0.296, 0.7494], ["N", 0.88, 0.8776, 0.6753], ["N", 0.6203, 0.6182, 0.9797], ["Al", 0.4805, 0.7344, 0.7705], ["O", 0.9601, 0.4706, 0.8872], ["Sc", 0.5741, 0.3311, 0.8913], ["Al", 0.1665, 0.7194, 0.5125], ["Al", 0.878, 0.1338, 0.8963], ["O", 0.3431, 0.9838, 0.6314], ["O", 0.2148, 0.491, 0.6208], ["O", 0.5994, 0.6281, 0.5665], ["O", 0.9295, 0.1779, 0.8417], ["O", 0.339, 0.9829, 0.9698], ["O", 0.7497, 0.4368, 0.5349], ["N", 0.502, 0.4793, 0.6558], ["Al", 0.861, 0.1319, 0.5766], ["Sc", 0.9831, 0.8515, 0.7618], ["O", 0.8816, 0.8653, 0.4561], ["O", 0.6768, 0.9986, 0.9586], ["O", 0.1047, 0.4511, 0.8078], ["N", 0.8124, 0.1378, 0.6319], ["O", 0.793, 0.2753, 0.4716], ["O", 0.7765, 0.451, 0.9539], ["Al", 0.7512, 0.2768, 0.5242], ["Al", 0.1112, 0.9296, 0.5723], ["Al", 0.6595, 0.3927, 0.6859], ["O", 0.4871, 0.5393, 0.8924], ["Al", 0.3302, 0.1085, 0.5864], ["O", 0.5362, 0.2713, 0.9492], ["N", 0.0841, 0.7078, 0.6235], ["O", 0.2296, 0.2143, 0.8102], ["Al", 0.3568, 0.2129, 0.7102], ["O", 0.9778, 0.0304, 0.5586], ["O", 0.6316, 0.1234, 0.4469], ["Al", 0.6422, 0.9375, 0.9094], ["O", 0.3997, 0.7234, 0.6238], ["O", 0.8157, 0.3834, 0.6725], ["Al", 0.2429, 0.6499, 0.6079], ["N", 0.9609, 0.2394, 0.9401], ["O", 0.1025, 0.9654, 0.6287], ["O", 0.375, 0.367, 0.4489], ["N", 0.4734, 0.1889, 0.593], ["N", 0.7222, 0.6966, 0.4955], ["Al", 0.5287, 0.6164, 0.6177], ["O", 0.0191, 0.0348, 0.9011], ["O", 0.3232, 0.2845, 0.659], ["O", 0.2911, 0.8095, 0.482], ["N", 0.48, 0.0969, 0.734], ["O", 0.625, 0.3345, 0.7396], ["O", 0.8125, 0.7618, 0.5879], ["Al", 0.2449, 0.8227, 0.8175], ["O", 0.6329, 0.768, 0.8942], ["Al", 0.7189, 0.7926, 0.7769], ["O", 0.9921, 0.5129, 0.7222], ["O", 0.9859, 0.4724, 0.4904], ["O", 0.4905, 0.9936, 0.4875], ["O", 0.7165, 0.0657, 0.7167], ["Al", 0.5857, 0.9708, 0.7047], ["O", 0.7069, 0.1544, 0.8004], ["Al", 0.7372, 0.0072, 0.8221], ["O", 0.147, 0.7589, 0.7762], ["Al", 0.383, 0.0558, 0.8619], ["Al", 0.5264, 0.8104, 0.8512], ["Al", 0.6507, 0.5569, 0.5169], ["O", 0.3629, 0.3914, 0.9854], ["O", 0.6139, 0.9003, 0.8151], ["O", 0.8694, 0.8795, 0.9825], ["Al", 0.9165, 0.4378, 0.5384], ["N", 0.39, 0.7234, 0.8264], ["N", 0.6025, 0.8165, 0.7319], ["Al", 0.228, 0.3581, 0.7822], ["Al", 0.7906, 0.2813, 0.8283], ["Al", 0.0333, 0.836, 0.6563], ["O", 0.034, 0.7637, 0.9401], ["Al", 0.5637, 0.6483, 0.9257], ["Al", 0.9672, 0.6988, 0.578], ["N", 0.2388, 0.0877, 0.715], ["O", 0.7696, 0.2731, 0.8887], ["Sc", 0.0935, 0.0805, 0.8319], ["O", 0.3381, 0.364, 0.7372], ["Al", 0.3788, 0.9058, 0.5201], ["Al", 0.3775, 0.5016, 0.7029], ["O", 0.54, 0.4987, 0.4838], ["O", 0.1975, 0.5725, 0.9692], ["Al", 0.4685, 0.3146, 0.6318]]}, "definitions": "The barrier for holes is the channel's valence edge less the insulator's, and that for electrons is the insulator's conduction edge less the channel's. By our own rule, the glass's valence edge passes over one filled level for every 20 anions, which in oxides usually puts it 0.2 to 0.7 eV under the highest, and with nitrogen can put it further. Its conduction edge passes over up to as many empty levels that are spread over fewer than ten atoms.", "run_times": ["r²SCAN and HSE06 on the channel's crystal in our DFT code (8 atoms): 26 s on 16 vCPUs (Intel Xeon).", "melt, quench and vibrations of the glass with PET-MAD, 6 runs (123 atoms): 2,637 to 2,858 s each on 4 vCPUs (AMD EPYC).", "r²SCAN relaxation of the glass in our DFT code, 6 runs (123 atoms): 108 to 182 s each on 16 vCPUs (AMD EPYC).", "levels of the glass in our DFT code, once with HSE06 and twice with dielectric-dependent PBE0, 6 runs (123 atoms): 162 to 481 s each on 16 vCPUs (AMD EPYC, Intel Xeon).", "melt and quench of the insulator on the channel with PET-MAD, 10 runs (242 atoms): 594 to 1,226 s each on 16 vCPUs (AMD EPYC, Intel Xeon).", "r²SCAN relaxation of the stack in our DFT code, 10 runs (242 atoms): 80 to 140 s each on 16 vCPUs (AMD EPYC, Intel Xeon)."]}